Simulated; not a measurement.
{"formula": "Cs2BeS2", "space_group": "P2_1/c", "property": "spin–orbit splittings at the band edges", "method": {"name": "r²SCAN with spin–orbit coupling", "program": "dft", "known_error": "In our tests on 11 semiconductors with no atom heavier than tellurium, r²SCAN's split-off energies were typically 5% under the measured ones (in Carrier and Wei, arXiv:cond-mat/0403409), while its gaps are usually too narrow, and its spin splittings have had only one test against measurement (Sakano et al., arXiv:1205.3005)."}, "notes": ["The bands, and so the gap, were made self-consistent with spin–orbit coupling, with no atom moved.", "The crystal has an inversion, which with time reversal keeps every level twofold, so no band's spins are split.", "Coordinates of k are in the reciprocal axes of the conventional cell.", "The remaining notes are on the crystal's structure and ground state.", "The gap in r²SCAN+rVV10 is typically 20 to 30% too narrow, by our tests."], "caution": "The crystal's structure or ground state is in some doubt; see the notes after the results.", "values": {"r²SCAN_gap_without_the_coupling_eV": 3.38, "r²SCAN_gap_with_the_coupling_eV": 3.38, "valence_top_at": "zone-boundary point k = (0.5, 0, 0)", "conduction_bottom_at": "Γ", "valence_spin_splitting_meV": 0, "valence_spin_splitting_coefficient_α_eV_Å": 0, "conduction_spin_splitting_meV": 0, "conduction_spin_splitting_coefficient_α_eV_Å": 0}, "structure": {"cell": {"a": 9.32, "b": 7.033, "c": 13.176, "beta": 132.19}, "sites": [["Cs", "4e", 0.0224, 0.1804, 0.3826], ["Cs", "4e", 0.358, 0.1052, 0.2651], ["Be", "4e", 0.359, 0.5719, 0.4787], ["S", "4e", 0.1444, 0.6883, 0.4516], ["S", "4e", 0.4835, 0.6613, 0.4056]], "relaxed_in": "r²SCAN+rVV10", "starting_structure": "a guess, made by putting other elements into another crystal's structure, and relaxing or resizing it with learned potentials"}, "ground_state": {"method": "r²SCAN+rVV10", "program": "dft", "energy_above_hull_meV_per_atom": 0, "magnetic_order": "none"}, "notes_on_the_results": {"notes": ["Without the coupling, neither edge is a threefold level that lies clear of the other bands, so no split-off energy is given.", "The remaining notes are on the crystal's structure and ground state.", "Learned potentials relaxed some other structures of this formula and put them higher, and DFT didn't calculate them, so one may still be lower."]}, "run_times": {"this_property": ["r²SCAN single point (20 atoms, 18 k-points): 17 s on 4 vCPUs (Intel Xeon).", "r²SCAN single point (20 atoms, 72 k-points): 20 s on 16 vCPUs (Intel Xeon).", "r²SCAN single point with band energies, 3 runs (20 atoms, 18 k-points): from 10 s (bands at 11 k-points) to 28 s (bands at 69 k-points) on 16 vCPUs (Intel Xeon), summing to 54 s.", "r²SCAN+SOC single point with band energies (20 atoms, 18 k-points, with a search for the band edges over many further k-points): 44 s on 16 vCPUs (Intel Xeon).", "Together these used 33 vCPU-minutes."]}}